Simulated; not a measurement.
{"formula": "Nb2FeSi3", "space_group": "P6_3/mmc", "property": "relaxed structure and formation energy", "method": {"name": "r²SCAN", "program": "dft", "known_error": "On alloys and other crystals with few anions or none in our tests, it missed measured formation enthalpies by 0.05 eV per atom and volumes by 1.5% on average. Its competing phases and elements may have used any of our builds. Put on one zero, their energies agreed within 0.13 meV per atom in nine of ten, but about one magnetic run in fifty ended in another state."}, "notes": ["A learned potential took the relaxation's first steps, and DFT finished it. No distortion of lower symmetry was looked for, except any that an order of spins or orbitals brings, so the crystal may be unstable against one.", "The hull is built from a list of measured and predicted phases of these elements, in the same method. Most of those were relaxed by a learned potential and then loosely by DFT, which in a few left the potential's cell as it was.", "In our tests the cohesive energies of 22 transition metals missed by 0.4 eV per atom on average, and a compound carries its elements' errors in proportion.", "The states at the Fermi level are averaged over about 0.1 eV.", "The formation energy is relative to bcc Nb, ferromagnetic bcc Fe and diamond Si.", "Our list of phases has no other structure of this formula, so none was compared.", "r²SCAN puts the magnetic metals Cr, Fe and Co too low in energy beside many of their compounds, so one that has been made can seem unstable, most of all where that element is among its competing phases. In our tests, the formation energies of CoSb, Co₂P, Zr₂Co, HfCo₂, FeGe, FeSi and Cr₃Si lay about 0.1 to 0.2 eV per atom above measured ones, but those of Pt's alloys with Cr or Fe (CrPt₃, FePt, FePt₃ and Fe₃Pt) lay about as far below."], "structure": {"cell": {"a": 4.929, "c": 7.488}, "sites": [["Nb", "4f", "1/3", "2/3", 0.0678], ["Fe", "2a", 0, 0, 0], ["Si", "6h", 0.8328, 0.6656, 0.25]], "relaxed_in": "r²SCAN", "before_relaxation": {"source": "a calculated one from the Open Quantum Materials Database", "space_group": "P6_3/mmc", "cell": {"a": 4.951, "c": 7.533}, "sites": [["Nb", "4f", "1/3", "2/3", 0.0678], ["Fe", "2a", 0, 0, 0], ["Si", "6h", 0.8323, 0.6646, 0.25]]}}, "values": {"formation_energy_eV_per_atom": -0.533, "energy_above_hull_meV_per_atom": 27, "cohesive_energy_eV_per_atom": 5.79, "band_gap_eV": 0.0, "states_at_fermi_level_per_eV_per_atom": 0.34, "unenhanced_sommerfeld_coefficient_mJ_per_K2_per_mol_of_atoms": 0.79, "density_g_per_cm3": 6.87, "volume_Å3_per_atom": 13.13, "magnetic_order": "none", "dimensions_of_bonding": 3, "is_polar": false, "nearest_neighbours_Å": {"Fe–Si": 2.35, "Nb–Nb": 2.73}, "neighbours": {"Nb": "4 Nb (1 at 2.73 and 3 at 3.02 Å), 9 Si (3 at 2.77 and 6 at 2.82 Å) and 3 Fe at 2.89 Å", "Fe": "6 Si at 2.35 Å and 6 Nb at 2.89 Å [icosahedron]", "Si": "2 Fe at 2.35 Å, 4 Si (2 at 2.46 and 2 at 2.47 Å) and 6 Nb (2 at 2.77 and 4 at 2.82 Å) [icosahedron]"}, "shortest_distances_of_other_pairs_Å": {"Fe–Fe": 3.74}, "lowest_mixture_of_other_formulas": [{"formula": "Nb4Fe4Si7", "space_group": "I4/mmm", "share_of_atoms": 0.625, "formation_energy_eV_per_atom": -0.528, "structure_is_from": "the Materials Project"}, {"formula": "NbSi2", "space_group": "P6_422", "share_of_atoms": 0.232, "formation_energy_eV_per_atom": -0.535, "structure_is_from": "the Materials Project"}, {"formula": "Nb5Si3", "space_group": "I4/mcm", "share_of_atoms": 0.143, "formation_energy_eV_per_atom": -0.738, "structure_is_from": "the Materials Project"}], "energy_above_that_mixture_meV_per_atom": 27}, "notes_on_the_results": {"notes": ["The relaxed crystal is itself among the listed phases, one from OQMD.", "No lower state came from starting with parallel or opposed spins."]}, "run_times": {"relaxation_and_ground_state": ["The learned potential PET-OMat, first guess at the structure, which DFT may not use (12 atoms): 12 s on 4 vCPUs (AMD EPYC).", "r²SCAN single point, 10 runs (12 atoms): from 6 s (384 k-points, light settings) to 20 s (384 k-points, spin-polarised, light settings) on 4 vCPUs, summing to 2.2 min.", "r²SCAN single point, 8 runs (spin-polarised, light settings): from 13 s (12 atoms, 384 k-points) to 59 s (24 atoms, 256 k-points) on 16 vCPUs (AMD EPYC), summing to 3.2 min.", "r²SCAN relaxation, 5 runs: from 9 s (12 atoms, 320 k-points, 6 steps) to 30 s (24 atoms, 120 k-points, spin-polarised, 7 steps) on 16 vCPUs (AMD EPYC), summing to 97 s.", "r²SCAN single point with band energies (12 atoms, 384 k-points, bands at 129 k-points): 7 s on 16 vCPUs (AMD EPYC).", "Together these used 88 vCPU-minutes."]}}